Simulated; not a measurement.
{"formula": "Fr2Pb2O3", "space_group": "I2_13", "property": "spin–orbit splittings at the band edges", "method": {"name": "r²SCAN with spin–orbit coupling", "program": "dft", "known_error": "In our tests on 11 semiconductors with no atom heavier than tellurium, r²SCAN's split-off energies were typically 5% under the measured ones (in Carrier and Wei, arXiv:cond-mat/0403409), while its gaps are usually too narrow, and its spin splittings have had only one test against measurement (Sakano et al., arXiv:1205.3005)."}, "notes": ["The bands, and so the gap, were made self-consistent with spin–orbit coupling, with no atom moved.", "The remaining notes are on the crystal's structure and ground state.", "Nearly all the compounds of Fr from which the hull is built are copies of like elements' compounds, so a missing competing phase is likelier than usual.", "The gap in r²SCAN+rVV10 is typically 20 to 30% too narrow, by our tests.", "With spin–orbit coupling a gap in r²SCAN+rVV10 is usually too narrow, so it needn't be nearer the real one than the gap without."], "values": {"r²SCAN_gap_without_the_coupling_eV": 2.08, "r²SCAN_gap_with_the_coupling_eV": 1.48, "valence_top_at": "H", "conduction_bottom_at": "H", "valence_spin_splitting_meV": 0, "valence_spin_splitting_coefficient_α_eV_Å": "under 0.05", "conduction_spin_splitting_meV": 2, "conduction_spin_splitting_coefficient_α_eV_Å": 0.14}, "structure": {"cell": {"a": 9.141}, "sites": [["Fr", "8a", 0.0027, 0.0027, 0.0027], ["Pb", "8a", 0.2369, 0.2369, 0.2369], ["O", "12b", 0.2515, 0, 0.25]], "relaxed_in": "r²SCAN+rVV10", "starting_structure": "a guess, made by putting other elements into another crystal's structure, with its cell estimated from like compounds, by learned potentials and a fit to DFT's volumes"}, "ground_state": {"method": "r²SCAN+rVV10", "program": "dft", "energy_above_hull_meV_per_atom": 0, "magnetic_order": "none"}, "notes_on_the_results": {"notes": ["Without the coupling, the conduction edge at H is a threefold level. With it, the second pair of levels there lies 856 meV higher than the first, and the third 856 meV higher. The closest fit to one threefold level has a split-off energy of 856 meV. That doesn't count as a value, since without the coupling another level lies 618 meV higher, and the coupling here may be strong enough to mingle the two.", "Without the coupling, the valence edge isn't a threefold level that lies clear of the other bands, so it gets no split-off energy.", "Spins at the valence edge: the band's two branches lie within 1 meV of each other. Near H they have no splitting that is linear in k, or one with a coefficient under 0.05 eV Å. The fit gives about 0.024, which is too small to be resolved here.", "Spins at the conduction edge: the band's two branches lie 2.0 meV apart. The edge lies 0.007 Å⁻¹ from H, where time reversal makes them meet, and under 1 meV lower than the band there. Near H they part by 2αk, with a linear coefficient α of 0.14 eV Å in every direction. The spins point towards the point or away from it, in a radial pattern. Their component along any one axis makes up at most 33% of their squared length, with each direction of k weighted by its splitting squared. Rashba's pattern makes up 0% of the spins' squared length, with the same weights."]}, "run_times": {"this_property": ["r²SCAN single point, 2 runs (14 atoms): 17 s (3×3×3 k-mesh) and 35 s (5×5×5 k-mesh) on 4 vCPUs (Intel Xeon).", "r²SCAN single point with band energies, 2 runs (14 atoms, 3×3×3 k-mesh): 22 s (bands at 2 k-points) and 58 s (bands at 22 k-points) on 4 vCPUs (Intel Xeon).", "r²SCAN+SOC single point with band energies (14 atoms, 3×3×3 k-mesh, with a search for the band edges over many further k-points): 4.1 min on 16 vCPUs (Intel Xeon).", "Together these used 74 vCPU-minutes."]}}